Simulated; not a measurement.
{"formula": "In7GaO12", "space_group": "C2/c", "property": "point defect", "of": {"defect": "Mg on In's site", "site": ["In", "4a", 0, 0, 0]}, "method": {"name": "HSE06 supercell at one k-point, with the atoms held where r²SCAN left them after a search in PBEsol, and corrected for its size", "program": "VASP 6.6.1, with our DFT code for the band gap and the permittivities, and pydefect 0.10.1 for the correction", "known_error": "Only two deep acceptors' levels were checked, which were 0.06 and 0.13 eV deeper than measured; it binds localised holes less deeply than our study in r²SCAN, by up to 2 eV in the widest gaps."}, "notes": ["Charges from +1 to −1 were calculated, in a supercell of 80 atoms whose images lie 10.0 Å apart. There, at one mean-value k-point, away from Γ, VASP relaxed ten defect structures with PBEsol, and then, with r²SCAN, the best at each charge that the defect held. A relaxation stops, often at its first step in the second functional, once it is predicted to gain under 4 meV more in the first or 8 meV in the second, and that gain is counted. One that runs out of steps may have up to 50 meV left. The size correction (after Kumagai and Oba) uses a static permittivity of 10.8 to 11.0 by axis. Of three sites it is on the one that is lowest at a charge of −1, by 0.07 and 0.08 eV in PBEsol. Its other charges were started only there, and on another site its levels may differ. Of the five sites that In has, only three were calculated.", "This Mg has no valence electron left to give once the defect's charge is −1, so at +1 the further holes are on the host's atoms, some of which may have formed a new bond. Only the nearest neighbours are listed, so longer bonds may be left out.", "The remaining notes are on the crystal's structure and ground state.", "The gap of an oxide of Zn, Cd, In or tetravalent Sn in r²SCAN is often half the real one."], "caution": "Some of these results are doubtful; see the notes after them.", "structure": {"cell": {"a": 14.171, "b": 10.045, "c": 10.043, "beta": 134.84}, "sites": [["In", "4a", 0, 0, 0], ["In", "4e", 0, 0.2204, 0.25], ["In", "4e", 0, 0.7093, 0.25], ["In", "8f", 0.2148, 0.2512, 0.7178], ["In", "8f", 0.2446, 0.4973, 0.5299], ["Ga", "4b", 0, 0.5, 0], ["O", "8f", 0.0841, 0.3729, 0.4545], ["O", "8f", 0.098, 0.1341, 0.7419], ["O", "8f", 0.1269, 0.3665, 0.0392], ["O", "8f", 0.1336, 0.4155, 0.7617], ["O", "8f", 0.1346, 0.1396, 0.2293], ["O", "8f", 0.1398, 0.0983, 0.5065]], "relaxed_in": "r²SCAN", "starting_structure": "an ordered model of a disordered alloy, made by putting other elements into a structure from the Materials Project or the Crystallography Open Database and relaxing it with the learned potential PET-OMat"}, "values": {"host_band_gap_eV": 2.66, "stable_charges": [1, 0, -1], "further_charges_may_be_stable": true, "transition_levels": [{"charges": "+1/0", "above_valence_band_eV": 0.3, "below_conduction_band_eV": 2.35}, {"charges": "0/-1", "above_valence_band_eV": 0.58, "below_conduction_band_eV": 2.08}]}, "ground_state": {"method": "r²SCAN", "program": "our DFT code", "energy_above_hull_meV_per_atom": 19, "magnetic_order": "none"}, "notes_on_the_results": {"notes": ["VASP then ran HSE06 on three of the defect's structures and on the perfect cell, with the atoms held. Those are the states that were stable in r²SCAN or might become so, and the hybrid hasn't tested any other charge. The valence-band top is the perfect cell's highest level, moved by r²SCAN's step from its k-point to the true top, and the gap of 2.7 eV is HSE06's by our DFT code.", "As the Fermi level rises through the gap, the defect's charge goes from +1 to 0, then −1. (+1/0) lies 0.30 eV above the valence-band top and 2.35 eV below the conduction-band bottom. (0/−1) lies 0.58 eV above the valence-band top and 2.08 eV below the conduction-band bottom.", "Counting from the valence-band top, the study from r²SCAN's energies, in the same gap, has (0/−1) at 0.82 eV. That study's energy at a charge of 0 isn't plain r²SCAN's, whose self-interaction tends to spread a carrier. The trapped hole's energy is taken from its orbital, as calculated in the same structure without that carrier.", "At a charge of −1, it has 6 O at 2.11 to 2.18 Å, where In had 6 O at 2.17 to 2.21 Å. At a charge of 0, with one unpaired electron and 54% of the atoms' spin on one O, it has 6 O at 2.09 to 2.19 Å, where In had 6 O at 2.17 to 2.21 Å. At a charge of +1, it has 6 O at 1.98 to 2.21 Å, where In had 6 O at 2.17 to 2.21 Å, and lies 0.3 Å off the site.", "At a charge of +1, HSE06 leaves a force of 1.0 eV/Å, net of any in the perfect cell, on an atom, so that state might gain up to some tenths of an eV by relaxing. With self-interaction taken out, the study in r²SCAN traps a hole 0.82 eV from the valence-band top, at a charge of 0. Methods can differ by half an eV or more on such a carrier, even on one structure.", "No starting structure put a second hole into the first one's distortion, so a state with two may lie lower than any here, which would deepen its level or add one.", "In the study in r²SCAN, the last hole at a charge of +1 is bound hardly more deeply, if at all, than one that traps itself in the perfect crystal, which gains 0.38 eV with its self-interaction avoided. So it may belong or pass to the host, and that charge may not be stable. HSE06 often makes so wide a gap too narrow, by a few tenths of an eV or, in the widest, by over 2 eV, so levels may lie further from one edge or both than is given, and one just inside the true gap may be missed."]}, "run_times": {"this_property": ["Our DFT code, r²SCAN single point (40 atoms, 24 k-points): 13 s on 4 vCPUs (AMD EPYC).", "Our DFT code, HSE06 single point with band energies (40 atoms, 3×3×3 k-mesh, bands at 3 k-points): 5.2 min on 32 vCPUs (AMD EPYC).", "Our DFT code, r²SCAN single point with band energies (40 atoms, 32 k-points, bands at 4 k-points): 14 s on 16 vCPUs (AMD EPYC).", "Our DFT code, r²SCAN DFPT Γ-point phonons, permittivity and Born charges with their ground state (40 atoms, 3×3×3 k-mesh, further k-points of its own for the field's response): 6.8 min on 16 vCPUs (AMD EPYC).", "pydefect, finite-size charge corrections, 18 runs: 1 to 5 s each on 4 vCPUs (AMD EPYC), summing to 47 s.", "Its runs, timed or not, include those on the perfect crystal, and the semilocal search for the defect's structures."]}}